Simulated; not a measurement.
{"formula": "Hf6Rh7Ga16", "space_group": "Fm-3m", "property": "relaxed structure and formation energy", "method": {"name": "r²SCAN", "program": "dft", "known_error": "On alloys and other crystals with few anions or none in our tests, it missed measured formation enthalpies by 0.05 eV per atom and volumes by 1.5% on average. Its competing phases and elements may have used any of our builds. Put on one zero, their energies agreed within 0.13 meV per atom in nine of ten, but about one magnetic run in fifty ended in another state."}, "notes": ["A learned potential took the relaxation's first steps, and DFT finished it. No distortion of lower symmetry was looked for, except any that an order of spins or orbitals brings, so the crystal may be unstable against one.", "The values with spin–orbit coupling rest on a further run, with no atom moved. All the others leave it out.", "The hull is built from a list of measured and predicted phases of these elements, in the same method. Most of those were relaxed by a learned potential and then loosely by DFT, which in a few left the potential's cell as it was.", "In our tests the cohesive energies of 22 transition metals missed by 0.4 eV per atom on average, and a compound carries its elements' errors in proportion.", "The states at the Fermi level are averaged over about 0.1 eV.", "A label such as Rh1 counts that element's sites, in the structure's order.", "The formation energy is relative to hcp Hf, fcc Rh and α-Ga.", "Our list of phases has no other structure of this formula, so none was compared."], "values": {"formation_energy_eV_per_atom": -0.649, "energy_above_hull_meV_per_atom": 46, "cohesive_energy_eV_per_atom": 4.85, "band_gap_eV": 0.0, "states_at_fermi_level_per_eV_per_atom": 0.47, "unenhanced_sommerfeld_coefficient_mJ_per_K2_per_mol_of_atoms": 1.1, "density_g_per_cm3": 10.51, "volume_Å3_per_atom": 15.84, "magnetic_order": "none", "formation_energy_with_spin_orbit_eV_per_atom": -0.647, "band_gap_with_spin_orbit_eV": 0.0, "states_at_fermi_level_with_spin_orbit_per_eV_per_atom": 0.46, "dimensions_of_bonding": 3, "is_polar": false, "nearest_neighbours_Å": {"Rh–Ga": 2.51, "Hf–Ga": 2.73}, "neighbours": {"Hf": "8 Ga (4 at 2.73 and 4 at 3.12 Å), 4 Rh at 3.15 Å and 4 Hf at 3.31 Å", "Rh1": "8 Ga at 2.60 Å [cube]", "Rh2": "8 Ga (4 at 2.51 and 4 at 2.67 Å) and 4 Hf at 3.15 Å [icosahedron]", "Ga1": "4 Rh (1 at 2.60 and 3 at 2.67 Å), 6 Ga (3 at 2.78 and 3 at 3.00 Å) and 3 Hf at 3.12 Å", "Ga2": "3 Rh at 2.51 Å, 3 Hf at 2.73 Å and 3 Ga at 2.78 Å"}, "lowest_mixture_of_other_formulas": [{"formula": "HfRhGa2", "space_group": "I4mm", "share_of_atoms": 0.736, "formation_energy_eV_per_atom": -0.757, "structure_is_from": "Alexandria"}, {"formula": "HfRhGa5", "space_group": "P4/mmm", "share_of_atoms": 0.161, "formation_energy_eV_per_atom": -0.485, "structure_is_by_analogy": true}, {"formula": "RhGa2", "space_group": "Pnma", "share_of_atoms": 0.103, "formation_energy_eV_per_atom": -0.578, "structure_is_from": "OQMD"}], "energy_above_that_mixture_meV_per_atom": 46}, "structure": {"cell": {"a": 12.248}, "sites": [["Hf", "24e", 0.3091, 0, 0], ["Rh", "4a", 0, 0, 0], ["Rh", "24d", 0, 0.25, 0.25], ["Ga", "32f", 0.1224, 0.1224, 0.1224], ["Ga", "32f", 0.3442, 0.3442, 0.3442]], "relaxed_in": "r²SCAN", "before_relaxation": {"source": "a calculated one from the Materials Project", "space_group": "Fm-3m", "cell": {"a": 12.365}, "sites": [["Hf", "24e", 0.3092, 0, 0], ["Rh", "4a", 0, 0, 0], ["Rh", "24d", 0, 0.25, 0.25], ["Ga", "32f", 0.1218, 0.1218, 0.1218], ["Ga", "32f", 0.3436, 0.3436, 0.3436]]}}, "notes_on_the_results": {"notes": ["The relaxed crystal is itself among the listed phases, one from the Materials Project, and the Materials Project or the COD lists a sample in its space group.", "No lower state came from starting with parallel or opposed spins."]}, "run_times": {"relaxation_and_ground_state": ["The learned potential PET-MAD, first guess at the structure, which DFT may not use (29 atoms): 14 s on 4 vCPUs (AMD EPYC).", "r²SCAN single point, 9 runs: from 15 s (29 atoms, 4×4×4 k-mesh, light settings) to 8.4 min (58 atoms, 32 k-points, spin-polarised, light settings) on 4 vCPUs, summing to 19 min.", "r²SCAN single point, 2 runs: 22 s (29 atoms, 6×6×6 k-mesh) and 36 s (58 atoms, 32 k-points, spin-polarised, light settings) on 16 vCPUs (AMD EPYC).", "r²SCAN relaxation (29 atoms, 5×5×5 k-mesh, 5 steps): 57 s on 4 vCPUs (Intel Xeon 6975P-C).", "r²SCAN single point with band energies (29 atoms, 5×5×5 k-mesh, bands at 29 k-points): 41 s on 4 vCPUs (AMD EPYC 9R45).", "r²SCAN single point with density of states (29 atoms, 4×4×4 k-mesh, 8×8×8 k-mesh for the density of states): 13 s on 16 vCPUs (AMD EPYC).", "r²SCAN+SOC single point with density of states (29 atoms, 4×4×4 k-mesh, 8×8×8 k-mesh for the density of states): 4 s on one H100 GPU.", "Together these used 1.7 vCPU-hours and 4 s of an H100."]}}